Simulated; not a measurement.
{"formula": "Sr2RhPtN", "space_group": "P4/mmm", "property": "optical response and colour of a metal", "method": {"name": "r²SCAN", "program": "dft", "known_error": "In our tests on 21 metals, its reflectance near 633 nm missed the measured one by 4 percentage points in the median, but by 19 to 28 in copper, TiN and AuAl₂, and in an earlier test by 38 in VN."}, "notes": ["The spectrum is that of independent particles, without local fields or spin–orbit coupling. The free electrons' damping isn't calculated, but taken as 0.1 eV. The transitions between bands are smeared by 0.1 eV, and their lifetimes, which would smooth peaks and dips, are left out.", "A reflectance is a flat surface's at normal incidence, and the colour is that of its mirror reflection in daylight. They and ε are means over polarisations. The film is free-standing and has that mean ε, and the sunlight is AM1.5G. The sphere is far smaller than the wavelength, and a value for a range is a mean over photon energy.", "These are the figures of the magnetic order that is given, and can change much with that order. The plasma energy and colour can be far off if the moments are false.", "The lowest plasmon is taken as the first energy at which ε₁ rises through zero with an ε₂ under 2, or under 5 if that zero is sharp. The strongest peak of energy loss can lie far higher. Over 8 eV ε₁ often grazes zero, so the plasmon can be many eV wide, and another zero could have counted. Its energy hasn't been tested against measurement."], "caution": "The crystal's structure or ground state is in some doubt; see the notes after the results.", "values": {"unscreened_plasma_energy_of_free_electrons_eV": 2.44, "least_unscreened_plasma_energy_over_polarisations_eV": 1.53, "polarisation_of_plasmon_and_onset": "along c", "lowest_plasmon_eV": 10.52, "interband_onset_eV": null, "reflectance_percent": {"450 nm": 51, "550 nm": 52, "633 nm": 50, "650 nm": 50}, "permittivity_at_633_nm": {"ε1": 1.4, "ε2": 12}, "interband_ε2": {"0.5 eV": 46, "0.75 eV": 22, "1 eV": 21, "1.25 eV": 18, "1.5 eV": 15, "2 eV": 12, "3 eV": 8.5, "5 eV": 3.7}, "colour_CIELAB": {"L*": 77, "a*": -3, "b*": 1, "C*": 3}, "sunlight_absorbed_by_an_opaque_piece_percent": 47, "daylight_through_a_10_nm_film_percent": 32, "width_of_hyperbolic_range_eV": 0.16, "absorption_of_a_small_sphere_in_water_um2_per_um3": {"400 to 700 nm": 21, "700 to 1350 nm": 5.4}, "mean_interband_ε2_from_800_to_2500_nm": 22}, "structure": {"cell": {"a": 5.341, "c": 3.735}, "sites": [["Sr", "2e", 0, 0.5, 0.5], ["Rh", "1a", 0, 0, 0], ["Pt", "1c", 0.5, 0.5, 0], ["N", "1b", 0, 0, 0.5]], "relaxed_in": "r²SCAN", "starting_structure": "a calculated one from the Alexandria database"}, "ground_state": {"method": "r²SCAN", "program": "dft", "energy_above_hull_meV_per_atom": 71, "magnetic_order": "antiferromagnetic", "kind_of_order_is_decided_in_this_method": false}, "notes_on_the_results": {"notes": ["The free electrons' plasma energy is 2.44 eV (1.5 across c and 3.6 along c). The plasmon is given for light polarised along c, where the crystal conducts best. That polarisation's ε₁ first rises through zero at 0.12 eV, but with an ε₂ of 614 that is too damped to count as a plasmon. The lowest zero that is sharp, or has little loss, is the plasmon at 10.52 eV. By axis, the lowest plasmons are: 4.56 eV (a zero at 0.25 eV is too damped) across c and none under 8 eV (a zero at 0.12 eV is too damped) along c.", "Up to 8 eV, the mean ε₂ of the transitions between bands has a local peak of 3.9 at 6.0 eV. For light polarised along c, the ε₂ of the transitions between bands is already over 1 at 0.3 eV, the lowest energy that is looked at, so no onset is given. A clear window, in which it stays under 1 just above the plasmon, is looked for only where the plasmon lies under 5 eV.", "At 633 nm, by axis, ε is 7.3 + 13i across c and −10 + 11i along c. Depending on the polarisation, it reflects 41% across c and 68% along c, a contrast of 27 points.", "Between 0.5 and 5 eV, a small sphere of it in water absorbs with its most prominent peak at 4.36 eV, where its cross-section for each volume is 92 μm² per μm³ and ε is −1.2 + 3.2i for the polarisation that absorbs most. The sphere's plasmon needs ε₁ near −3.5 and a small ε₂.", "From 0.65 eV to 0.81 eV the crystal is hyperbolic: ε₁ is negative for one polarisation and positive for another, and in both larger in size than ε₂. The loss matters least at 0.74 eV, where ε is 17 + 15i across c and −76 + 41i along c. Its lower end is set by the positive ε₁, and just beyond it ε is 15 + 15i across c. Its upper end is set by the positive ε₁, and just beyond it ε is 17 + 17i across c.", "The remaining notes are on the crystal's structure and ground state.", "The magnetic order is undecided, since the lowest states are too close to rank with confidence. Only some starts reach its moments, and DFT often gives such a metal moments that the real one lacks, so this one's may not be real."]}, "run_times": {"this_property": ["r²SCAN single point with independent-particle optics (10 atoms, 400 k-points, 100-point k-mesh for the optics, 163 bands, k·p interpolation between the k-points, spin-polarised): 3.5 min on 4 vCPUs (AMD EPYC)."]}}